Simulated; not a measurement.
{"formula": "Fe2InI8", "space_group": "Cm", "property": "altermagnetism and spin splitting", "method": {"name": "r²SCAN+U+rVV10 (U = 2.5 eV on Fe)", "program": "dft", "known_error": "Its classing of a given order agreed with a second analysis for all 137 antiferromagnets in our tests, so it is as sure as the calculated order and structure."}, "notes": ["The values leave out spin–orbit coupling.", "The remaining notes are on the crystal's structure and ground state.", "In our tests on five chlorides and bromides, the gap in r²SCAN with a U was up to 1.5 eV too narrow.", "With spin–orbit coupling a gap in r²SCAN+U+rVV10 is usually too narrow, so it needn't be nearer the real one than the gap without.", "r²SCAN+U+rVV10 can choose the wrong magnetic order, or give one to a crystal that really has none.", "With a U, an order of the d orbitals can distort a crystal far more than it really does."], "caution": "The crystal's structure or ground state is in some doubt; see the notes after the results.", "structure": {"cell": {"a": 14.697, "b": 8.438, "c": 6.91, "beta": 91.46}, "sites": [["Fe", "2a", 0, 0, 0], ["Fe", "2a", 0.3534, 0, 0.2208], ["In", "2a", 0.1724, 0, 0.6146], ["I", "2a", 0.0042, 0, 0.3834], ["I", "2a", 0.3555, 0, 0.8495], ["I", "2a", 0.5161, 0, 0.3347], ["I", "2a", 0.8338, 0, 0.8842], ["I", "4b", 0.0994, 0.2401, 0.8582], ["I", "4b", 0.2635, 0.2376, 0.3656]], "relaxed_in": "r²SCAN+U+rVV10 (U = 2.5 eV on Fe)", "starting_structure": "a calculated one from the Alexandria database"}, "values": {"is_altermagnet": false, "largest_spin_moment_within_a_sphere_μB": 3.79}, "ground_state": {"method": "r²SCAN+U+rVV10", "program": "dft", "energy_above_hull_meV_per_atom": 85, "magnetic_order": "antiferromagnetic"}, "notes_on_the_results": {"notes": ["In the calculated order, spins are opposed in all of the Fe1–Fe2 pairs at 4.99 Å and in none at 5.38 Å. An element's sites are numbered as they come in the structure. The real crystal's pattern can be another.", "It isn't an altermagnet, since a translation takes one spin's atoms to the other's, which makes the two spins' bands the same at every k-point. None of the orders that were searched is one.", "The remaining notes are on the crystal's structure and ground state.", "The crystal's relaxation began in space group C2/m with 11 atoms in the primitive cell, and didn't keep that symmetry.", "The ground state's band edges weren't searched for again with spin–orbit coupling, so its gap with that may be too wide."]}}